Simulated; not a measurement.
{"formula": "Se3S2", "space_group": "Cc", "property": "large polarons", "method": {"name": "r²SCAN+rVV10, by Fröhlich's model and Feynman's solution of it, from the band masses, the Born charges and the vibrations at Γ, with the response to a field in r²SCAN", "program": "dft", "known_error": "In our tests on six simple semiconductors and halides, the electrons' coupling lay within 20% of the value that follows from measurements in five (listed by Devreese, arXiv:cond-mat/0004497) and was half of it in CuCl (whose measured phonon we took from memory), and holes, edges of d or f bands and compounds of Pb, Bi or Po weren't tested."}, "notes": ["Spin–orbit coupling is left out. Where an edge is made of the levels of Se, other than s levels, it can change that carrier's mass severalfold, and the other values change with the mass.", "Masses are in electron masses, at the polar phonons' energy from each band edge, and α is the Fröhlich coupling. The model leaves out short-range forces, which can trap a carrier whatever its α.", "Here k is in the reciprocal vectors of the cell that is given.", "The remaining notes are on the crystal's structure and ground state.", "The gap in r²SCAN+rVV10 is typically 20 to 30% too narrow, by our tests."], "caution": "Some of these results are doubtful; see the notes after them.", "structure": {"cell": {"a": 8.909, "b": 13.42, "c": 5.981, "beta": 114.75}, "sites": [["Se", "4a", 0, 0.0622, 0], ["Se", "4a", 0.1406, 0.3355, 0.477], ["Se", "4a", 0.368, 0.1548, 0.9423], ["S", "4a", 0.2218, 0.179, 0.5437], ["S", "4a", 0.3651, 0.4371, 0.1092]], "relaxed_in": "r²SCAN+rVV10", "starting_structure": "a calculated one from the Open Quantum Materials Database"}, "values": {"electron_frohlich_coupling": null, "electron_polaron_binding_meV": null, "electron_polaron_mass_m_e": null, "hole_frohlich_coupling": null, "hole_polaron_binding_meV": null, "hole_polaron_mass_m_e": null, "mean_longitudinal_polar_phonon_meV": null}, "ground_state": {"method": "r²SCAN+rVV10", "program": "dft", "energy_above_hull_meV_per_atom": 121, "magnetic_order": "none"}, "notes_on_the_results": {"notes": ["A polar vibration is so soft that the coupling depends on small errors in the forces. The lowest polar one lies at 29 cm⁻¹, and its kinetic energy is 66% Se and 34% S. Adding (2.5 meV)² to the square of each vibration's energy changes the coupling by more than our limit of 8%.", "ε∞ is 5.32 and ε₀ is 5.69, and 1/ε∞ − 1/ε₀, as a mean over directions, is 0.0117. The longitudinal polar modes that screen most lie between 4 and 30 meV. One mean stands for them only roughly. Of all this, only ε∞ counts as a value.", "Electrons, at a point near k = (0.45, 0, −0.45): the conductivity mass is 0.86, and α uses ⟨√m⟩² = 1.0. Summed over the polar modes, α is 0.48, and with a mean phonon of 9 meV the length √(ħ/2mω) is 20.7 Å. The polaron is bound by 4.3 meV, and its mass is 0.96. With the band's anisotropy, the coupling is taken to add to the polaron's mass as α = 0.62 would in a round band. By direction and band, the masses run from about 0.42 to 2.1 or more, so one mass stands for them only roughly. None of these numbers for the electrons counts as a value, since they rest on that soft vibration.", "Holes, at Γ: the conductivity mass is 2.0, and α uses ⟨√m⟩² = 3.8. Summed over the polar modes, α is 0.97, and with a mean phonon of 9 meV the length √(ħ/2mω) is 10.4 Å. The polaron is bound by 9.1 meV, and its mass is 3.0. With the band's anisotropy, the coupling is taken to add to the polaron's mass as α = 2.13 would in a round band. By direction and band, the masses run from about 0.52 to 23 or more, so one mass stands for them only roughly. None of these numbers for the holes counts as a value, since they rest on that soft vibration.", "The remaining notes are on the crystal's structure and ground state.", "The crystal's relaxation moved far from the starting structure."]}, "run_times": {"this_property": ["r²SCAN+rVV10 finite-difference Γ-point phonons with their ground state (10 atoms, 54 k-points): 84 s on 16 vCPUs (AMD EPYC).", "r²SCAN DFPT permittivity and Born charges with their ground state (10 atoms, 54 k-points, further k-points of its own for the field's response): 38 s on 16 vCPUs (AMD EPYC).", "r²SCAN+rVV10 single point with band energies, 2 runs (10 atoms, 36 k-points): 17 s (bands at 105 k-points) and 18 s (bands at 197 k-points) on 16 vCPUs (AMD EPYC).", "r²SCAN+rVV10 single point with band energies, 2 runs (10 atoms, 36 k-points): 8 s (bands at 1 k-point) and 10 s (bands at 17 k-points) on 4 vCPUs (AMD EPYC).", "Together these used 43 vCPU-minutes."]}}